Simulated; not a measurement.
{"material": "amorphous SiO₂/largely crystalline HfO₂ with an oxide layer of 50% Ca and 50% La", "family": "dipole layers between amorphous silica and largely crystalline hafnia", "design": {"dopant": "Ca", "codopant": "La", "share": 50}, "added_cations_1e14_per_cm2": {"Ca": 3.63, "La": 3.63}, "method": "Learned potentials made this structure. NEP89 quenched the two films, and PET-MAD relaxed them, and then, with every mass set to 25 u, melted the middle of the stack at 5000 K, held it at 3200 K for 4.5 ps, cooled it to 1400 K in 9 ps and then to 100 K, and relaxed it. r²SCAN at 500 eV (PAW, Γ point, dipole correction) then relaxed it for up to 12 steps, towards 0.12 eV/Å. Atoms tagged 0 stayed where the potentials put them, and those tagged 2 moved as one body. The undoped stacks' and crystalline oxides' values were calculated beforehand in the DFT code, with the same PAW files. A threshold shift is the vacuum step of a blank, which is the same stack with a layer of HfO₂, less this stack's.", "check_against_measurements": "This method missed its check: for six elements, differences between mean shifts were 0.32 V off, where 0.25 was allowed and predicting no change gives 0.44. That supports a large change's direction, and not its size. The other quantities are unchecked. No measured shift was compared for Ca.", "limits": "There is no silicon channel, gate metal or fixed charge, and the layer was put at the interface by hand. The potentials have no explicit long-range electrostatics. PET-MAD's energies favour large dipoles more than r²SCAN's do, so it probably exaggerates differences between layers. The slab's free faces can set its gap. The melt's height is fixed by an assumed volume for each oxide, which the added thickness mostly repeats.", "note": "This is one small glass. Its step scatters from glass to glass by 0.6 to 1.2 V, depending on the layer, so only the mean of many is a prediction. A state's shares are as the DFT code divides it among the atoms, and another division would give other shares.", "zero_of_the_shifts": "The blank only adds HfO₂ to HfO₂, which should shift nothing, yet its vacuum step lies 0.26 ± 0.05 V from that of the stack with no layer, for an unknown cause. So the zero of these shifts is unsure by about that much, and those from the blank were mostly more negative than the measured ones.", "threshold_shift_of_all_cells_V": {"mean": -0.722, "standard_error": 0.076, "cells": 127, "mean_from_the_stack_with_no_layer": -0.454}, "r2SCAN": {"vacuum_step_hafnia_less_silica_eV": 0.625, "slab_gap_eV": 3.542, "highest_filled_state_shares": {"O": 0.95, "Si": 0.0, "Hf": 0.05, "La": 0.0, "Ca": 0.0}, "lowest_empty_state_shares": {"O": 0.7, "Si": 0.23, "Hf": 0.01, "La": 0.03, "Ca": 0.02}, "threshold_shift_V": -2.213, "largest_force_left_eV_per_angstrom": 0.142, "dopants": {"Ca": {"effective_coordination_number": 4.79, "oxygen_bond_angstrom": 2.364, "share_of_its_oxygens_on_Si": 0.25, "share_of_its_oxygens_on_Hf": 0.75}, "La": {"effective_coordination_number": 4.63, "oxygen_bond_angstrom": 2.393, "share_of_its_oxygens_on_Si": 0.33, "share_of_its_oxygens_on_Hf": 0.61}}, "Si_O_Si_bridges": 45, "oxygens_on_one_Si": 6, "O_O_bonds": 0}, "structure_from_the_learned_potentials": {"cell_angstrom": [10.5, 10.5, 29.0], "elements": "O Si O O Si O O O O O O O Si Si O O Si Si O O Si O O O O O O Si Si O Si Si O Si Si Si O Si O O O Si Si O O O O O Si Si O O Si Si O O O O O O Si O O O O Si O O O O Si O O O O Hf O O Hf O O O O O O O Hf O O O O O O Hf O O O O Hf O O O Hf Hf O O Hf Hf O O O O O O O O Hf O Hf O Hf Hf O Hf O Hf O Hf O Hf Hf O Hf O O Hf O Hf Hf O O Hf O Hf La Ca O O Ca O Ca Ca O O La O O O O La La O", "tags": "111010100010011100000100100111111011000101011111000100100001010010110010122222112211112221212122112212111122211111121222122221212111212122211211111111111111111111", "positions_angstrom": [[1.974, 4.911, 10.09], [2.078, 9.426, 11.822], [10.493, 1.085, 10.194], [10.174, 3.996, 5.194], [5.248, 2.79, 11.29], [6.128, 1.006, 5.672], [5.807, 1.713, 10.215], [4.032, 7.667, 8.295], [0.287, 7.834, 7.51], [8.171, 8.088, 7.86], [2.252, 0.479, 11.306], [9.475, 1.37, 5.585], [5.433, 10.312, 6.566], [2.961, 3.822, 9.372], [9.772, 8.5, 9.86], [8.753, 10.236, 11.619], [9.619, 8.668, 8.26], [2.504, 10.096, 6.828], [2.319, 4.42, 5.572], [2.261, 8.677, 6.026], [0.765, 8.012, 5.966], [6.93, 7.234, 9.888], [1.303, 0.606, 6.455], [10.314, 9.224, 5.355], [8.821, 7.716, 12.335], [5.412, 8.695, 6.249], [7.575, 3.194, 5.496], [0.694, 4.413, 10.99], [5.745, 7.896, 10.784], [4.114, 3.625, 10.476], [7.369, 7.749, 13.135], [8.974, 1.16, 10.779], [10.083, 4.107, 9.827], [4.936, 7.294, 6.991], [5.438, 5.49, 12.383], [1.443, 1.663, 10.547], [6.409, 2.52, 7.798], [6.594, 1.3, 8.86], [6.242, 6.45, 7.438], [2.2, 2.352, 9.283], [8.523, 5.543, 8.418], [9.552, 8.836, 11.412], [10.264, 0.127, 6.239], [8.083, 1.116, 9.438], [1.234, 2.923, 11.603], [2.746, 9.157, 13.24], [9.441, 6.85, 15.15], [6.382, 8.59, 12.114], [9.132, 2.937, 5.902], [0.816, 5.0, 5.826], [6.099, 10.469, 8.049], [2.459, 8.433, 10.575], [6.217, 2.586, 6.173], [9.75, 4.507, 8.292], [0.154, 5.232, 12.23], [9.269, 3.171, 7.507], [0.504, 5.069, 7.424], [4.152, 6.164, 6.115], [0.719, 6.55, 5.262], [4.842, 9.076, 10.132], [3.755, 4.588, 6.345], [4.245, 5.167, 13.358], [2.544, 9.824, 8.42], [3.454, 4.271, 7.909], [0.499, 9.053, 12.099], [7.463, 6.754, 8.431], [6.182, 4.112, 11.781], [4.789, 2.007, 12.596], [3.888, 0.28, 6.425], [4.923, 3.544, 5.847], [3.435, 8.772, 9.322], [9.679, 10.195, 7.702], [1.586, 4.187, 19.259], [2.769, 2.433, 21.786], [0.044, 2.425, 21.98], [4.173, 7.674, 22.276], [2.802, 0.676, 23.737], [8.053, 0.676, 23.737], [4.671, 1.938, 16.642], [4.198, 9.2, 17.897], [0.037, 5.921, 21.985], [8.047, 4.175, 23.752], [4.288, 3.477, 15.579], [6.49, 5.413, 18.875], [4.206, 4.046, 20.154], [1.783, 4.905, 15.011], [9.42, 4.172, 22.276], [2.797, 4.173, 23.746], [0.363, 0.67, 23.796], [1.71, 7.505, 19.332], [2.761, 5.919, 21.789], [6.725, 9.949, 19.276], [8.011, 5.919, 21.791], [8.419, 5.629, 18.415], [8.02, 2.435, 21.79], [0.044, 9.419, 21.977], [9.259, 0.365, 19.844], [4.329, 0.91, 20.131], [1.511, 2.424, 23.368], [8.05, 7.672, 23.741], [6.507, 1.956, 17.513], [5.609, 7.679, 23.806], [2.282, 9.963, 15.195], [8.167, 2.204, 16.275], [1.76, 9.963, 17.177], [9.376, 4.664, 19.968], [4.173, 4.176, 22.276], [6.762, 2.427, 23.373], [5.29, 9.424, 21.984], [8.007, 7.628, 17.691], [8.5, 4.177, 17.057], [9.658, 2.932, 14.88], [9.43, 7.453, 20.139], [10.457, 5.957, 17.908], [1.617, 1.18, 14.464], [0.359, 7.673, 23.801], [4.717, 5.809, 19.408], [5.613, 0.676, 23.798], [9.425, 7.67, 22.273], [5.606, 4.175, 23.805], [8.506, 8.988, 19.298], [4.179, 0.677, 22.272], [2.798, 7.672, 23.743], [6.757, 5.924, 23.376], [5.294, 2.428, 21.983], [2.738, 2.564, 19.675], [5.287, 5.927, 21.99], [0.315, 0.466, 18.379], [2.768, 9.423, 21.788], [2.634, 8.048, 17.7], [8.925, 8.63, 15.968], [7.022, 2.509, 14.643], [1.51, 9.42, 23.368], [10.018, 1.915, 17.373], [8.02, 9.423, 21.789], [0.637, 5.888, 19.799], [0.356, 4.171, 23.802], [9.43, 0.672, 22.271], [6.76, 9.424, 23.37], [1.467, 1.096, 19.785], [8.346, 0.24, 15.596], [1.506, 5.919, 23.372], [4.545, 7.652, 20.192], [4.88, 9.569, 19.649], [2.886, 3.029, 13.785], [7.087, 1.723, 19.762], [3.744, 6.252, 17.745], [9.731, 9.368, 17.748], [9.975, 0.773, 14.016], [0.2, 9.249, 14.955], [3.862, 5.735, 15.556], [6.165, 0.478, 13.981], [8.752, 2.227, 11.938], [6.779, 6.193, 13.154], [0.524, 4.01, 16.808], [3.12, 2.226, 17.756], [2.551, 7.804, 15.672], [4.224, 0.477, 15.339], [4.936, 6.577, 11.273], [8.394, 4.0, 13.405], [0.827, 6.923, 14.063], [7.342, 8.563, 14.496]]}, "structure_after_r2SCAN": {"cell_angstrom": [10.5, 10.5, 29.0], "elements": "O Si O O Si O O O O O O O Si Si O O Si Si O O Si O O O O O O Si Si O Si Si O Si Si Si O Si O O O Si Si O O O O O Si Si O O Si Si O O O O O O Si O O O O Si O O O O Si O O O O Hf O O Hf O O O O O O O Hf O O O O O O Hf O O O O Hf O O O Hf Hf O O Hf Hf O O O O O O O O Hf O Hf O Hf Hf O Hf O Hf O Hf O Hf Hf O Hf O O Hf O Hf Hf O O Hf O Hf La Ca O O Ca O Ca Ca O O La O O O O La La O", "tags": "111010100010011100000100100111111011000101011111000100100001010010110010122222112211112221212122112212111122211111121222122221212111212122211211111111111111111111", "positions_angstrom": [[1.972, 4.878, 10.096], [2.081, 9.398, 11.771], [10.478, 1.034, 10.198], [10.174, 3.996, 5.194], [5.278, 2.754, 11.25], [6.128, 1.006, 5.672], [5.778, 1.648, 10.182], [4.032, 7.667, 8.295], [0.287, 7.834, 7.51], [8.171, 8.088, 7.86], [2.289, 0.449, 11.242], [9.475, 1.37, 5.585], [5.433, 10.312, 6.566], [2.943, 3.788, 9.363], [9.798, 8.518, 9.849], [8.691, 10.244, 11.596], [9.619, 8.668, 8.26], [2.504, 10.096, 6.828], [2.319, 4.42, 5.572], [2.261, 8.677, 6.026], [0.765, 8.012, 5.966], [6.932, 7.264, 9.871], [1.303, 0.606, 6.455], [10.314, 9.224, 5.355], [8.842, 7.688, 12.234], [5.412, 8.695, 6.249], [7.575, 3.194, 5.496], [0.688, 4.353, 10.981], [5.732, 7.888, 10.777], [4.097, 3.547, 10.449], [7.422, 7.642, 13.07], [8.949, 1.175, 10.761], [10.096, 4.072, 9.8], [4.936, 7.294, 6.991], [5.484, 5.418, 12.244], [1.436, 1.617, 10.501], [6.409, 2.52, 7.798], [6.594, 1.3, 8.86], [6.242, 6.45, 7.438], [2.162, 2.33, 9.227], [8.523, 5.543, 8.418], [9.546, 8.871, 11.391], [10.264, 0.127, 6.239], [8.092, 1.113, 9.393], [1.232, 2.862, 11.566], [2.821, 9.04, 13.12], [9.457, 6.584, 14.918], [6.39, 8.538, 12.118], [9.132, 2.937, 5.902], [0.816, 5.0, 5.826], [6.099, 10.469, 8.049], [2.392, 8.386, 10.517], [6.217, 2.586, 6.173], [9.75, 4.507, 8.292], [0.13, 5.153, 12.218], [9.269, 3.171, 7.507], [0.504, 5.069, 7.424], [4.152, 6.164, 6.115], [0.719, 6.55, 5.262], [4.805, 9.071, 10.156], [3.755, 4.588, 6.345], [4.291, 5.036, 13.187], [2.544, 9.824, 8.42], [3.454, 4.271, 7.909], [0.48, 9.174, 12.085], [7.463, 6.754, 8.431], [6.24, 4.075, 11.616], [4.879, 1.964, 12.56], [3.888, 0.28, 6.425], [4.923, 3.544, 5.847], [3.418, 8.757, 9.323], [9.679, 10.195, 7.702], [2.053, 3.886, 19.018], [3.178, 2.056, 21.563], [0.452, 2.048, 21.758], [4.582, 7.298, 22.053], [3.21, 0.299, 23.514], [8.462, 0.3, 23.515], [5.175, 1.82, 16.266], [4.57, 8.853, 17.685], [0.446, 5.545, 21.762], [8.456, 3.799, 23.529], [4.388, 3.34, 15.379], [6.871, 5.023, 18.698], [4.711, 3.634, 19.933], [1.904, 4.711, 14.876], [9.829, 3.795, 22.054], [3.206, 3.797, 23.524], [0.771, 0.293, 23.573], [2.091, 7.205, 19.215], [3.17, 5.542, 21.566], [7.11, 9.711, 19.083], [8.419, 5.542, 21.568], [8.801, 5.381, 18.302], [8.429, 2.058, 21.568], [0.453, 9.043, 21.754], [9.772, -0.042, 19.768], [4.747, 0.574, 19.93], [1.92, 2.047, 23.146], [8.459, 7.296, 23.519], [6.817, 1.803, 17.48], [6.018, 7.302, 23.583], [2.694, 9.764, 15.145], [8.442, 1.916, 16.27], [2.093, 9.647, 17.072], [9.82, 4.31, 19.741], [4.582, 3.799, 22.053], [7.171, 2.051, 23.15], [5.699, 9.047, 21.762], [8.283, 7.326, 17.589], [8.865, 3.931, 16.892], [9.768, 2.61, 14.702], [9.782, 7.072, 19.913], [10.852, 5.688, 17.726], [1.866, 0.949, 14.513], [0.768, 7.296, 23.578], [5.102, 5.455, 19.207], [6.022, 0.299, 23.576], [9.834, 7.294, 22.05], [6.015, 3.799, 23.582], [8.851, 8.71, 19.213], [4.588, 0.301, 22.05], [3.207, 7.296, 23.521], [7.166, 5.548, 23.154], [5.703, 2.052, 21.761], [3.191, 2.215, 19.421], [5.695, 5.55, 21.767], [0.628, 0.14, 18.24], [3.176, 9.046, 21.565], [2.972, 7.748, 17.564], [9.086, 8.365, 15.876], [7.012, 2.222, 14.814], [1.919, 9.043, 23.146], [10.319, 1.577, 17.207], [8.428, 9.046, 21.566], [1.064, 5.548, 19.624], [0.765, 3.794, 23.58], [9.839, 0.295, 22.048], [7.169, 9.048, 23.148], [1.894, 0.803, 19.515], [8.562, -0.018, 15.498], [1.915, 5.543, 23.15], [5.009, 7.299, 19.968], [5.293, 9.232, 19.416], [2.946, 2.883, 13.678], [6.92, 1.743, 19.716], [4.095, 5.955, 17.575], [9.995, 9.079, 17.596], [10.261, 0.446, 14.046], [0.372, 8.918, 14.926], [4.053, 5.544, 15.384], [6.459, 0.181, 13.82], [8.677, 2.297, 11.836], [6.812, 6.108, 13.037], [0.836, 3.697, 16.726], [3.731, 1.883, 17.566], [2.852, 7.584, 15.512], [4.572, 0.212, 15.169], [4.937, 6.54, 11.187], [8.495, 3.908, 13.536], [0.976, 6.766, 14.025], [7.42, 8.411, 14.448]]}, "run_times": ["melt and quench of 2 cells with the learned potential PET-MAD, 64 runs (162 atoms): 2,109 to 5,651 s each on 4 vCPUs (AMD EPYC, Intel Xeon).", "r²SCAN relaxation, 128 runs (162 atoms): 99 to 1,797 s each on 16 vCPUs (AMD EPYC, Intel Xeon).", "HSE06 single point, 4 runs (162 atoms): 420 to 709 s each on 16 vCPUs (AMD EPYC)."]}